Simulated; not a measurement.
{"formula": "URhGe2", "space_group": "Immm", "property": "Bader charges", "method": {"name": "r²SCAN, with Bader's analysis of the density", "program": "our DFT code", "known_error": "In our tests on over 100 crystals, our DFT code's and VASP's mean charges of an element differed by 0.01 e in the median, and by about 0.3 e at most, in perchlorates, where our DFT code's match a calculation with all the electrons."}, "notes": ["Sites are numbered by element in the order of the structure's list, and are given only where an element's atoms differ by 0.05 e or more.", "A Bader charge is not an oxidation state: in a salt it's usually smaller, and in an alloy it also counts how the atoms share the space.", "Our own script averages the atoms' charges, and gives any maximum of the density on a bond between two like atoms of a non-metal or metalloid to those atoms.", "Electrons between the atoms, as in an electride, count as an atom's unless the density has a maximum there.", "The values leave out spin–orbit coupling.", "The remaining notes are on the crystal's structure and ground state.", "A partly filled 5f shell has several states in r²SCAN, and a calculation can end in one that is up to 0.1 eV per atom above the lowest, with another gap and another ranking of the magnetic orders. In our tests, r²SCAN's volumes for metals with moments on uranium ran from 4% too small to 7% too large.", "DFT can miss strong correlation in the 5f bands of uranium, so the real states at the Fermi level may be quite different.", "r²SCAN can give a metal moments that are too large, or that the real one lacks, and can choose the wrong order."], "caution": "The crystal's structure or ground state is in some doubt; see the notes after the results.", "structure": {"cell": {"a": 4.301, "b": 8.85, "c": 16.125}, "sites": [["U", "4g", 0, 0.2426, 0], ["U", "4i", 0, 0, 0.2074], ["Rh", "8l", 0, 0.2475, 0.3552], ["Ge", "4i", 0, 0, 0.4241], ["Ge", "4j", 0.5, 0, 0.0757], ["Ge", "8l", 0, 0.3435, 0.1988]], "relaxed_in": "r²SCAN", "starting_structure": "a calculated one from the Materials Project"}, "values": {"mean_charges_e": {"U": 1.56, "Rh": -0.95, "Ge": -0.3}, "charges_of_unlike_sites_e": {"U1": 1.61, "U2": 1.5, "Ge1": -0.23, "Ge2": -0.68, "Ge3": -0.16}, "mean_basin_volumes_Å3": {"U": 21.3, "Rh": 18.9, "Ge": 18.3}}, "ground_state": {"method": "r²SCAN", "program": "our DFT code", "energy_above_hull_meV_per_atom": 0, "magnetic_order": "antiferromagnetic"}, "notes_on_the_results": {"notes": ["The remaining notes are on the crystal's structure and ground state.", "The ground state's moments on uranium are the spins alone, without the orbital moments that spin–orbit coupling brings. The real moments on uranium, and their order, may be quite different, and in many such metals they vanish.", "In its magnetic order, a distortion strains the crystal by up to 0.8% and shifts atoms by up to 0.05 Å, which is averaged out in the structure that is given."]}, "run_times": {"this_property": ["Our DFT code, r²SCAN single point with Bader charges (32 atoms, 180 k-points, spin-polarised): 15 min on 16 vCPUs (AMD EPYC)."]}}